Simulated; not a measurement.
{"formula": "AgB2O4", "space_group": "I-42d", "property": "dielectric response", "method": {"name": "r²SCAN finite displacements for the vibrations and the Born charges, by forces and Berry phases, and HSE06 perturbation theory for the electronic permittivity, at 0 K, in its magnetic order and averaged over that order's domains", "program": "dft", "known_error": "In our tests of this method on magnetic insulators in which HSE06 gave a value, most of them with a U, the electronic permittivity was typically 5% from the measured one (12 crystals, whose mean errors reached 10%), and the static one typically 7% (15, many measured at room temperature, whose mean errors reached 21%), but no tested crystal had a moment on a 4d or 5d metal."}, "notes": ["Perturbation theory here doesn't take r²SCAN with spin, so the electronic permittivity is HSE06's, on the same structure.", "The indices and the reflectance, at normal incidence, hold well below the gap and above the vibrations, and the polarisability is by Clausius and Mossotti's relation. A single permittivity is a mean over directions, and the single index and the reflectance follow from the mean electronic permittivity. The principal indices are listed lowest first, and the birefringence is their spread.", "Tensors have x along a and y in the plane of a and b, and a Born tensor is that of the atom at its site's listed position, with a row for each direction of the field. An element's sites are numbered in the structure's order.", "The listed frequencies are harmonic, at Γ and transverse, with each degenerate set given once. Stability away from Γ wasn't calculated.", "The static permittivity is for a cell that keeps its shape, so it leaves out any part from a piezoelectric strain.", "The remaining notes are on the crystal's structure and ground state.", "r²SCAN can choose the wrong magnetic order, or give one to a crystal that really has none."], "caution": "Some of these results are doubtful; see the notes after them.", "values": {"static_permittivity": 7.26, "electronic_permittivity": 4.04, "ionic_permittivity": 3.22, "refractive_index": 2.01, "principal_refractive_indices": [1.964, 2.034, 2.034], "birefringence": 0.07, "reflectance_below_the_gap": 0.113, "electronic_polarisability_Å3_per_formula_unit": 8.28, "static_permittivity_tensor": [[7.19, 0, 0], [0, 7.19, 0], [0, 0, 7.41]], "electronic_permittivity_tensor": [[4.14, 0, 0], [0, 4.14, 0], [0, 0, 3.86]], "born_charges_e": [{"site": "Ag1", "mean": 2.13, "tensor": [[2.72, -0.01, 0], [0.01, 2.72, 0], [0, 0, 0.93]]}, {"site": "Ag2", "mean": 2.06, "tensor": [[2.53, 0, 0], [0, 1.12, -0.33], [0, -0.31, 2.52]]}, {"site": "B1", "mean": 2.67, "tensor": [[2.4, 0, 0], [0, 2.69, 1.12], [0, -0.54, 2.93]]}, {"site": "B2", "mean": 2.61, "tensor": [[3.25, -0.66, -0.02], [0.72, 2.02, 0.62], [0.14, -0.4, 2.55]]}, {"site": "O1", "mean": -1.9, "tensor": [[-1.74, 0, 0], [0, -2.86, 0.61], [0, 0.32, -1.1]]}, {"site": "O2", "mean": -1.71, "tensor": [[-2.13, 0, 0], [0, -1.26, -0.86], [0, -0.56, -1.73]]}, {"site": "O3", "mean": -1.94, "tensor": [[-1.8, 0.21, -0.82], [0.27, -2.04, 0.15], [-0.86, 0.32, -1.99]]}, {"site": "O4", "mean": -1.76, "tensor": [[-1.77, 0.25, -0.07], [0.64, -1.4, -0.33], [0.05, 0.25, -2.1]]}], "infrared_active_frequencies_cm-1": [78, 95, 96, 144, 163, 169, 173, 218, 222, 228, 236, 272, 290, 320, 359, 388, 390, 403, 441, 448, 463, 539, 551, 572, 593, 646, 672, 692, 708, 746, 766, 829, 835, 842, 857, 883, 888, 897, 910, 923, 925, 949, 968, 975, 1035, 1047, 1081, 1108], "permittivity_that_each_adds": [0.0, 0.01, 0.0, 0.0, 0.07, 0.01, 0.22, 0.01, 0.0, 0.13, 0.38, 0.15, 0.14, 0.0, 0.05, 0.02, 0.02, 0.0, 0.0, 0.0, 0.0, 0.02, 0.0, 0.0, 0.04, 0.0, 0.04, 0.01, 0.0, 0.0, 0.0, 0.32, 0.05, 0.0, 0.0, 0.24, 0.02, 0.1, 0.1, 0.14, 0.38, 0.02, 0.08, 0.23, 0.01, 0.01, 0.16, 0.01], "other_optical_frequencies_cm-1": [83, 91, 147, 155, 187, 189, 217, 286, 304, 336, 345, 351, 373, 444, 472, 493, 495, 546, 556, 574, 576, 595, 612, 650, 655, 681, 739, 760, 808, 842, 850, 879, 899, 901, 956, 966, 970, 976, 995, 1020, 1051, 1068, 1081, 1136], "highest_polar_longitudinal_frequency_cm-1": 1172}, "structure": {"cell": {"a": 11.909, "c": 5.828}, "sites": [["Ag", "4a", 0, 0, 0], ["Ag", "8d", 0.4194, 0.25, 0.125], ["B", "8d", 0.9997, 0.25, 0.125], ["B", "16e", 0.1492, 0.6851, 0.4451], ["O", "8d", 0.2448, 0.25, 0.125], ["O", "8d", 0.5944, 0.25, 0.125], ["O", "16e", 0.0694, 0.6685, 0.2531], ["O", "16e", 0.0724, 0.1821, 0.2794]], "relaxed_in": "r²SCAN", "starting_structure": "a guess, made by putting other elements into another crystal's structure, and relaxing or resizing it with learned potentials"}, "ground_state": {"method": "r²SCAN", "program": "dft", "energy_above_hull_meV_per_atom": 0, "magnetic_order": "ferrimagnetic", "kind_of_order_is_decided_in_this_method": false}, "notes_on_the_results": {"notes": ["Of the 3.22 that the ions add to the mean permittivity, 0.38 comes from the vibration at 925 cm⁻¹ (kinetic energy 79% B and 21% O), 0.38 from that at 236 cm⁻¹ (63% O, 26% Ag and 10% B) and 0.32 from that at 829 cm⁻¹ (56% O and 44% B). The lowest vibration that adds 0.1 or more is at 173 cm⁻¹ (65% O, 21% Ag and 14% B), and adds 0.22. The polar vibrations' mean frequency, weighted by what each adds and taken over inverse squares, is 361 cm⁻¹. That leaves out those under 173 cm⁻¹, which together add only 0.10.", "The lowest optical vibration's kinetic energy is 91% Ag, and the highest one's 77% B and 23% O.", "Where the gap without exact exchange is narrow or closed, as it is here, HSE06's electronic permittivity can be far off.", "For comparison, the crystal was relaxed again and calculated wholly in PBEsol, with a U of 5 eV on Ag. Its volume there is 0.2% larger. Its gap on the k-mesh is then 0.64 eV. That gives a mean electronic permittivity of 6.53 and a static one of 9.73, with the lowest vibration at 74 cm⁻¹. That relaxation, and any run in PBEsol with phonons or Berry phases, count in this record's times, but not in its values.", "The remaining notes are on the crystal's structure and ground state.", "The magnetic order is undecided, since the lowest states are too close to rank with confidence.", "Without a U, the gap in r²SCAN of a compound with moments on an open d shell can be several times too narrow."]}, "run_times": {"this_property": ["r²SCAN finite-difference Γ-point phonons with their ground state (42 atoms, 160 k-points, spin-polarised): 60 min on 16 vCPUs (AMD EPYC).", "r²SCAN single point with Berry-phase polarisation, 65 runs (42 atoms, 7×7×7 k-mesh, spin-polarised): 2.0 to 10 min each on 16 vCPUs, summing to 5.2 h.", "HSE06 single point (42 atoms, 24 k-points, spin-polarised): 2.1 min on 16 vCPUs (AMD EPYC).", "HSE06 DFPT permittivity and Born charges with their ground state (42 atoms, 24 k-points, further k-points of its own for the field's response, spin-polarised): 19 min on 32 vCPUs (Intel Xeon).", "PBEsol+U single point, 2 runs (42 atoms, 24 k-points, spin-polarised): 45 to 46 s each on 4 vCPUs (AMD EPYC).", "PBEsol+U single point, 2 runs (42 atoms, spin-polarised): 41 s (160 k-points) and 44 s (192 k-points) on 16 vCPUs (AMD EPYC).", "PBEsol+U search for the lowest filling of the orbitals (42 atoms, 3×3×3 k-mesh, spin-polarised, light settings): 57 s on 4 vCPUs (AMD EPYC).", "PBEsol+U relaxation (42 atoms, 45 k-points, spin-polarised, 5 steps): 25 s on 16 vCPUs (AMD EPYC).", "PBEsol+U single point with band energies, 2 runs (42 atoms, 160 k-points, spin-polarised): 42 s (bands at 9 k-points) and 82 s (bands at 61 k-points) on 16 vCPUs (AMD EPYC).", "PBEsol+U DFPT Γ-point phonons, permittivity and Born charges with their ground state (42 atoms, 160 k-points, further k-points of its own for the field's response, spin-polarised): 17 min on 16 vCPUs (AMD EPYC).", "Together these used 116 vCPU-hours."]}}